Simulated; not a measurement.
{"formula": "Ga2Si2O7", "space_group": "P2_1/c", "property": "Seebeck coefficient against doping and temperature", "of": {"carriers": "holes"}, "method": {"name": "Boltzmann equation at a constant relaxation time, on r²SCAN's bands with spin–orbit coupling", "program": "The DFT code and BoltzTraP2 26.3.1", "known_error": "In our only tests with gaps over 1 eV in r²SCAN, on three oxides and TiCoSb, whose gaps reach 2.2 eV, it fell short of all 14 measured coefficients, typically by a third. Our checks add no k-points between the lines that a note describes, so a value can occasionally be off by several times what they show, above all where many bands cross near an edge, as in a supercell."}, "notes": ["Each mass is that of one parabolic band with as many holes and the same conductivity or Seebeck coefficient.", "The values without an axis are for grains of all orientations side by side. In so low a symmetry the axes are the conductivity's principal ones, which are found anew at each doping and temperature.", "While one sign of carrier conducts, the coefficient depends on how the relaxation time changes with energy, and not on its length. The second set of values has scattering in proportion to the density of states, which in doped crystals missed measurements by more, nearly always falling short, and sometimes had the wrong sign.", "Doping only moves the Fermi level in the static crystal's bands, which is crude at 10²¹ per cm³. Phonon drag and polarons are left out, and whether the crystal can be so doped or so heated isn't calculated.", "The remaining notes are on the crystal's structure and ground state.", "The gap in r²SCAN is typically 20 to 30% too narrow, by our tests."], "caution": "Some of these results are doubtful; see the notes after them.", "values": {"net_doping_per_cm3": [1e+18, 1e+19, 1e+20, 1e+21], "seebeck_coefficient_microvolt_per_K": {"300 K": [811, 613, 414, 215], "600 K": [855, 657, 458, 258], "900 K": [883, 684, 486, 287]}, "seebeck_coefficient_with_scattering_by_density_of_states_microvolt_per_K": {"300 K": [805, 607, 408, 212], "600 K": [856, 657, 459, 260], "900 K": [888, 690, 491, 293]}, "seebeck_coefficient_by_axis_microvolt_per_K": {"best conducting": {"300 K": [803, 605, 406, 207], "600 K": [844, 645, 447, 248], "900 K": [879, 681, 483, 286]}, "second": {"300 K": [830, 632, 433, 232], "600 K": [863, 665, 466, 264], "900 K": [876, 678, 479, 276]}, "third": {"300 K": [797, 598, 400, 204], "600 K": [866, 668, 470, 273], "900 K": [904, 706, 507, 310]}}, "conductivity_over_relaxation_time_1e18_per_ohm_m_s": {"300 K": [0.0043, 0.043, 0.43, 4.2], "600 K": [0.0035, 0.035, 0.35, 3.4], "900 K": [0.0029, 0.029, 0.29, 2.8]}, "conductivity_over_relaxation_time_by_axis_1e18_per_ohm_m_s": {"best conducting": {"300 K": [0.0063, 0.063, 0.63, 6.1], "600 K": [0.0047, 0.047, 0.47, 4.5], "900 K": [0.0038, 0.038, 0.38, 3.7]}, "second": {"300 K": [0.0043, 0.043, 0.44, 4.4], "600 K": [0.0039, 0.039, 0.39, 3.8], "900 K": [0.0033, 0.033, 0.33, 3.2]}, "third": {"300 K": [0.0023, 0.023, 0.23, 2.2], "600 K": [0.0019, 0.019, 0.18, 1.8], "900 K": [0.0017, 0.017, 0.17, 1.6]}}, "fermi_level_below_the_valence_band_top_eV": {"300 K": [-0.19, -0.13, -0.07, -0.01], "600 K": [-0.42, -0.3, -0.19, -0.06], "900 K": [-0.67, -0.49, -0.31, -0.13]}, "conductivity_mass_in_electron_masses": {"300 K": [6.5, 6.5, 6.5, 6.7], "600 K": [8.1, 8.1, 8.1, 8.3], "900 K": [9.7, 9.7, 9.7, 9.9]}, "seebeck_mass_in_electron_masses": {"300 K": [12, 12, 12, 11], "600 K": [8.2, 8.2, 8.2, 7.8], "900 K": [6.8, 6.8, 6.8, 6.6]}, "highest_power_factor_over_relaxation_time_1e10_W_per_m_K2_s": {"300 K": 20, "600 K": 23, "900 K": 23}, "doping_at_that_power_factor_per_cm3": {"300 K": 1e+21, "600 K": 1e+21, "900 K": 1e+21}, "seebeck_coefficient_at_that_power_factor_microvolt_per_K": {"300 K": 215, "600 K": 258, "900 K": 287}, "gap_of_these_bands_eV": 4.62}, "structure": {"cell": {"a": 4.74, "b": 9.414, "c": 5.525, "beta": 102.31}, "sites": [["Ga", "4e", 0.3486, 0.1823, 0.6462], ["Si", "4e", 0.152, 0.6014, 0.3321], ["O", "2a", 0, 0, 0], ["O", "4e", 0.1029, 0.2091, 0.3102], ["O", "4e", 0.2991, 0.5085, 0.1506], ["O", "4e", 0.4044, 0.7018, 0.502]], "relaxed_in": "r²SCAN", "starting_structure": "a calculated one from the Alexandria database"}, "ground_state": {"method": "r²SCAN", "program": "dft", "energy_above_hull_meV_per_atom": 32, "magnetic_order": "none"}, "notes_on_the_results": {"notes": ["The holes are so heavy that they may hop rather than move in bands, which the calculation assumes.", "The bands have a gap of 4.62 eV, against a gap of 4.62 eV without spin–orbit coupling.", "Within 0.3 eV of their top, the valence bands have maxima at the zone-boundary point k = (0.5, 0, 0) (one valley), at the zone-boundary point k = (0.5, 0.5, 0) (one valley), at a point near k = (0.36, 0, 0.21) (2 valleys, 0.09 eV lower), at the zone-boundary point k = (0.5, 0.5, −0.5) (one valley, 0.17 eV lower) and further off at other points. Here k is in the reciprocal axes of the conventional cell. Valleys with a barrier of under 15 meV between them count as one. Where two bands cross, the interpolation can make the crossing look like a valley.", "The sums count the calculated bands' states within 1.2 eV of the band edges, with BoltzTraP2's limit on the Fermi function's argument (fd._FD_XMAX) set to 60. For the second set, our script finds the mean squared velocity at each energy in bins of 0.005 meV, on up to eight randomly shifted k-meshes.", "BoltzTraP2 interpolated the bands from 646 k-points that symmetry leaves distinct, and misses further points near the edges by about 2 meV. The crystal's lattice planes lie up to 9.4 Å apart, so each k-point near a band edge was put on a line of 12 across the zone, at right angles to those planes. As a check, the sums were repeated with lines of half as many, and with a Fourier series that is smoother from one line to the next, each time with other random shifts. That changes the given tables of Seebeck coefficients and conductivities by 4% or less, with a coefficient's size taken as at least 86 μV/K and at most 500.", "The highest power factor is sought among the dopings of 10¹⁷ to 10²¹ per cm³ that give the coefficient the carriers' own sign, and leave the Fermi level within 0.5 eV of the gap. At 300, 600 and 900 K it is still rising at one of those limits.", "The remaining notes are on the crystal's structure and ground state.", "Learned potentials relaxed some other structures of this formula and put them higher, and DFT didn't calculate them, so one may still be lower."]}, "run_times": {"this_property": ["r²SCAN+SOC single point with band energies, 5 runs (22 atoms, 40 k-points): from 31 s (bands at 58 k-points) to 2.8 min (bands at 229 k-points) on 16 vCPUs, summing to 7.1 min.", "BoltzTraP2, band interpolation and Boltzmann transport, 3 runs (22 atoms, 14 bands): from 21 s (646 irreducible k-points) to 23 s (408 irreducible k-points) on 4 vCPUs (AMD EPYC), summing to 66 s.", "BoltzTraP2, band interpolation and search for valleys (22 atoms, 14 bands, 194 irreducible k-points): 4 s on 4 vCPUs (AMD EPYC).", "Together these used 2.0 vCPU-hours."]}}